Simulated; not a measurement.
{"formula": "TaMnP", "space_group": "Pnma", "property": "electric field gradients and quadrupole couplings", "method": {"name": "r²SCAN", "program": "dft", "known_error": "In our tests on 74 crystals, none a known magnet or with a U, 83 quadrupole couplings lay typically 10% from the measured ones, but small ones can be far off, and in four salts with nearly degenerate d orbitals Fe's Mössbauer splittings were mostly 1.6 to 3 times too large."}, "notes": ["The gradients are for atoms at rest. Vzz is the tensor's principal value of largest size. A coupling is the size of eQVzz/h, for the isotope's tabulated quadrupole moment Q (Stone, IAEA, INDC(NDS)-0833, 2021).", "Spin–orbit coupling is left out, which can move the gradients at and beside Ta. In our tests it moved some heavy elements' by next to nothing, and Bi's in Bi₂Se₃ by over half.", "The gradients are those of the magnetic state, whose order, uneven filling of the orbitals or slight distortion can give a site a gradient or an asymmetry that the structure's symmetry forbids. Where it makes a site's atoms differ, the largest is given. An NQR line leaves out the hyperfine field of that order, which would split it.", "The remaining notes are on the crystal's structure and ground state.", "r²SCAN can give a metal moments that are too large, or that the real one lacks, and can choose the wrong order."], "caution": "Some of these results are doubtful; see the notes after them.", "values": {"sites": {"Ta": {"Vzz_1e21_V_per_m2": -6.86, "asymmetry": 0.03, "isotope": "181Ta", "quadrupole_coupling_size_MHz": 526, "highest_NQR_line_MHz": 113}, "Mn": {"Vzz_1e21_V_per_m2": 1.92, "asymmetry": 0.43, "Vzz_axis": "at 49° to its shortest bond (to P)", "isotope": "55Mn", "quadrupole_coupling_size_MHz": 15.3, "highest_NQR_line_MHz": 4.44}, "P": {"Vzz_1e21_V_per_m2": 1.34, "asymmetry": 0.88}}}, "structure": {"cell": {"a": 6.187, "b": 3.489, "c": 7.36}, "sites": [["Ta", "4c", 0.033, 0.25, 0.1664], ["Mn", "4c", 0.1399, 0.25, 0.5614], ["P", "4c", 0.2676, 0.25, 0.8673]], "relaxed_in": "r²SCAN", "starting_structure": "a calculated one from the Materials Project"}, "ground_state": {"method": "r²SCAN", "program": "dft", "energy_above_hull_meV_per_atom": 0, "magnetic_order": "antiferromagnetic"}, "notes_on_the_results": {"notes": ["By Löwdin's projections, Mn's d orbitals hold 5.98 electrons, and dxy + dx²−y² − (dxz + dyz)/2 − dz² is +0.06, with z along the axis of Vzz. These counts move charge from anions to cations, so they compare only between sites with like neighbours, and to about 0.03 electron. A positive imbalance makes Vzz more positive, but uneven p orbitals, which aren't counted, often outweigh it.", "At Ta and P, a coarser mesh of k-points may change the gradient by up to a quarter, or by 0.04 × 10²¹ V/m² where it is small.", "Where the asymmetry is near 1, Vzz's sign and axis say little."]}, "run_times": {"this_property": ["r²SCAN single point with electric field gradients, 2 runs (12 atoms, spin-polarised): 66 s (540 k-points) and 1.9 min (1,232 k-points) on 16 vCPUs.", "r²SCAN single point (12 atoms, 540 k-points, spin-polarised): 81 s on 16 vCPUs (AMD EPYC).", "Together these used 69 vCPU-minutes."]}}